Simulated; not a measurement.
{"molecule": "InCl3(NMe3)", "what": "The cross section and rate for the ionisation of trichloro(trimethylamine)indium by electrons, with its polarisability, in the gas", "formula": "C3H9Cl3InN", "ligands": {"NMe3": "trimethylamine"}, "about": "Each species is calculated as one molecule in vacuum, in its lowest form found. Molecules are chosen to fill series, and some have never been made.", "series": ["The ions of MCl3(NMe3), in the gas", "The ions of In(NMe3)X3, in the gas", "The ions of InCl3L (L neutral), in the gas", "The ions of InClₙ(NMe3), in the gas"], "method": {"structure": "The lowest form found of the neutral, a singlet, from starts that the learned potential OrbMol-v2 proposed. It was relaxed in ωB97X-D3(BJ), in PySCF.", "cross_section": "The binary-encounter-Bethe (BEB) model of Kim and Rudd (Phys. Rev. A 50, 3954), a formula with no fitted constant, on the binding and kinetic energies of Hartree–Fock orbitals from PySCF 2.15.1. Those are in def2-TZVP. The level with the largest share (85%) of the orbital that ωB97X-D3(BJ)'s ion lacks is moved to ωB97M-V's vertical ionisation energy, as is any that lies above that, and the others keep Hartree–Fock's energies, which are often too deep. The rates depend strongly on those levels, so they're rougher than the peak. It's the total over all the ions that a collision gives, but leaves out excitation followed by autoionisation. Orbitals of like energies are listed together. Atoms beyond Ne have that basis uncontracted, and SBKJC core potentials, after Huo and Kim (Chem. Phys. Lett. 319, 576). Ionisation from those cores is left out.", "on_G₀W₀'s_levels": "The same sum, on ωB97X-D3(BJ)'s orbitals in that basis, with their binding energies from PySCF's G₀W₀ (density-fitted, by analytic continuation), and with no level moved. Each estimates a band of the photoelectron spectrum, without spin–orbit coupling, though beyond about 20 eV a real band often breaks up into satellites. Levels that DFT puts deeper than 40 eV only keep DFT's energies, and are marked so. A level's make-up is Löwdin's, in the free atoms' orbitals.", "dipole_and_polarisability": "ωB97M-V without its VV10 term, in PySCF, with all electrons in x2c-TZVPPall and diffuse functions. The polarisability is the electronic part alone, from the dipole in small static fields."}, "checks_against_measurements": ["On 13 measured peak cross sections of main-group molecules (etchants, CO2 and halides of Si, Ga, Ge and Sn), BEB on Hartree–Fock's levels is off by a mean of 1.54 Å² (20.6%), and it misses the limits that were set beforehand (20% in values, 50% in their differences, and 85% of those with the right sign). Its mean signed error is -9.8%, and its largest is 3.71 Å². Its differences between related molecules are 38% off, and 10 of the 11 that are clearly not zero have the right sign. On those 13, BEB on G₀W₀'s levels is off by 22.7%, and misses the limits too. On 7 more (alcohols, oxides of nitrogen and C2H2), which are too few to judge, the two are off by 12.5% and 20.6%, or 16.1% and 19.5% with a rough value for SiMe4.", "The rates, and the cross sections away from the peak, aren't checked.", "On 240 measured photoelectron bands up to 20 eV, of 50 small closed-shell molecules with no metal (matched in order), G₀W₀ is off by a mean of 0.24 eV (1.6%) and at most 1.0 eV, which passes the limit of 3% that was set beforehand. On 58 measured first bands of closed shells, many with heavy atoms, G₀W₀ is off by a mean of 0.15 eV (1.3%) and at most 0.5 eV, which passes the limit of 3% that was set beforehand. Radicals' aren't checked.", "On 16 measured polarisabilities (of hydrides, halides, three metallocenes and OsO4), ωB97M-V is off by a mean of 0.31 Å³ (3.6%), which passes the limit of 6% that was set beforehand, as do its trends. It had no case like this one, so this counts as unchecked."], "vertical_ionisation_energy_eV": {"ωB97M-V": 10.8, "PBE0-D3(BJ)": 10.32, "r²SCAN-D4": 9.98, "B2GP-PLYP-D3(BJ)": 10.77}, "Hartree–Fock_orbitals_[binding_eV,kinetic_eV,electrons]": [[12.0, 24.6, 10], [12.1, 33.9, 2, "moved to the ionisation energy"], [12.9, 30.4, 2], [13.2, 23.6, 4], [15.3, 23.2, 2], [15.3, 35.1, 4], [15.5, 29.6, 2], [16.4, 27.9, 4], [18.7, 31.6, 4], [19.7, 27.7, 2], [23.6, 39.8, 2], [27.3, 42.0, 4], [27.9, 53.5, 6], [29.1, 120.9, 4], [30.0, 79.6, 6], [35.5, 46.9, 2], [98.6, 89.6, 6], [145.8, 59.6, 2], [307.4, 435.9, 6], [425.9, 601.9, 2]], "BEB_cross_section_Å²": {"12 eV": 0.144, "15 eV": 2.37, "20 eV": 7.21, "30 eV": 14.3, "50 eV": 20.6, "70 eV": 22.0, "100 eV": 21.6, "200 eV": 17.4, "500 eV": 10.3, "1000 eV": 6.31}, "its_peak": {"eV": 76, "Å²": 22.1}, "BEB_rate_coefficient_for_Maxwellian_electrons_m³_per_s": {"kT = 2 eV": {"value": 3.2e-16, "with_the_methods'_highest_and_lowest_ionisation_energies": [3.2e-16, 3.6e-16]}, "kT = 3 eV": {"value": 3.3e-15, "with_the_methods'_highest_and_lowest_ionisation_energies": [3.3e-15, 3.5e-15]}, "kT = 5 eV": {"value": 2.5e-14, "with_the_methods'_highest_and_lowest_ionisation_energies": [2.5e-14, 2.6e-14]}, "kT = 10 eV": {"value": 1.4e-13, "with_the_methods'_highest_and_lowest_ionisation_energies": [1.4e-13, 1.4e-13]}}, "on_G₀W₀'s_levels": {"G₀W₀_levels_[binding_eV,kinetic_eV,electrons,make-up]": [[11.1, 36.6, 2, "53% Cl 3p, 29% N 2p"], [11.2, 26.2, 4, "98% Cl 3p"], [11.3, 24.4, 6, "98% Cl 3p"], [12.0, 29.6, 2, "50% Cl 3p"], [12.3, 24.2, 4, "88% Cl 3p"], [14.4, 35.2, 4, "51% C 2p, 29% H 1s"], [14.5, 23.5, 2, "54% Cl 3p, 24% In 5s"], [14.6, 30.3, 2, "58% C 2p, 40% H 1s"], [15.5, 28.6, 4, "60% C 2p, 34% H 1s"], [17.4, 32.7, 4, "48% C 2p, 22% H 1s"], [18.0, 27.8, 2, "42% C 2p, 27% N 2p"], [21.2, 41.1, 2, "35% H 1s, 24% C 2s"], [23.6, 64.1, 4, "37% In 4d, 36% Cl 3s"], [24.2, 76.7, 2, "55% In 4d, 36% Cl 3s"], [24.3, 51.1, 4, "32% C 2s, 20% H 1s"], [25.2, 113.4, 4, "91% In 4d"], [25.4, 54.7, 2, "51% Cl 3s, 41% In 4d"], [25.6, 64.6, 4, "51% In 4d, 43% Cl 3s"], [30.4, 47.6, 2, "45% N 2s, 23% C 2s"], [86.1, 89.8, 6, "100% In 4p", "DFT's"], [129.2, 60.4, 2, "99% In 4s", "DFT's"], [281.3, 435.5, 6, "99% C 1s", "DFT's"], [394.7, 601.5, 2, "100% N 1s", "DFT's"]], "BEB_cross_section_Å²": {"12 eV": 0.523, "15 eV": 3.42, "20 eV": 9.02, "30 eV": 17.0, "50 eV": 23.6, "70 eV": 24.9, "100 eV": 24.3, "200 eV": 19.3, "500 eV": 11.4, "1000 eV": 6.94}, "its_peak": {"eV": 74, "Å²": 25.0}, "BEB_rate_coefficient_for_Maxwellian_electrons_m³_per_s": {"kT = 2 eV": 4.7e-16, "kT = 3 eV": 4.4e-15, "kT = 5 eV": 3.1e-14, "kT = 10 eV": 1.7e-13}, "agreement": "Its first level, at 11.11 eV, is 3% above ωB97M-V's vertical ionisation energy without its spin–orbit shift. Its peak is 13% above that on Hartree–Fock's levels, and its rate at kT = 3 eV is 36% above theirs."}, "in_ωB97M-V": {"dipole_moment_D": 6.38, "mean_polarisability_Å³": 18.2}, "atoms_in_ωB97X-D3(BJ)_Å": "In 0.000 0.000 0.000; Cl -0.223 -0.181 -2.308; Cl -1.476 1.429 1.089; Cl 2.152 -0.160 0.866; C -2.224 -2.078 0.166; N -0.828 -1.988 0.636; C -0.767 -2.065 2.109; C -0.002 -3.047 0.024; H -2.809 -1.259 0.608; H -2.245 -1.981 -0.928; H -2.666 -3.046 0.459; H -1.166 -3.032 2.459; H -1.360 -1.246 2.540; H 0.277 -1.959 2.435; H 1.038 -2.937 0.361; H -0.035 -2.946 -1.070; H -0.379 -4.043 0.313", "run_times": ["ωB97X-D3(BJ) relaxations of a neutral species, with its vibrations, and its single points in four functionals and with spin–orbit coupling, and its ions at that structure, its Hartree–Fock orbitals and its dipole in small fields, in PySCF (17 atoms): 1,476 s on 8 vCPUs (AMD EPYC).", "ωB97X-D3(BJ) single points of a neutral and its cation, with the neutral's Hartree–Fock orbitals and G0W0 levels, in PySCF (17 atoms): 449 s on 8 vCPUs (Intel Xeon)."]}